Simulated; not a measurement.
{"step": "Al(CH3)2ClF* → Al(CH3)2Cl* + F*", "face": "RhAl(110)", "about": "Part of a network of reactions for the thermal atomic layer deposition of RhAl on itself. The slab was cut from the crystal at rev-vdW-DF2's lattice (a = 2.990 Å), and is 6.4 Å thick, with its lowest 50% of atoms held and Al and Rh outermost. In rev-vdW-DF2 it had the lowest surface energy of 8 endings of 5 low-index faces that aren't polar, each in its smallest cell, at chemical potentials midway between those of the film's equilibria with its two neighbouring solids. In rev-vdW-DF2's tests of this slab with Cl, CO and an adatom, a finer k-mesh than the energies' moved an energy of adsorption by up to 0.04 eV (2.3%), a wider cell (where the site was the same) by 0.009 eV (0.5%), and more held layers by 0.06 eV (3.7%), where the percentages are of those energies' mean size.", "method": "Plane-wave PAW DFT in our DFT code. rev-vdW-DF2 made the structures and vibrations, from starts that learned potentials proposed, and r²SCAN+rVV10, optB88-vdW and RPBE are single points on those structures. optB88-vdW is close kin to rev-vdW-DF2, so their agreement shows little, and RPBE has no dispersion, so it binds large fragments too weakly. A star marks what is adsorbed. Each fragment is alone in its cell on a clean face, where a film that grows is crowded and rough. Energies are electronic, with no zero-point energy unless they say so. The slab is Al32Rh32, with its lowest 32 atoms held, in a cell of 1.01 nm² by 25 Å, with a dipole correction. Its k-mesh is 2×2 shifted for structures and 3×3 for energies, which are extrapolated from a Gaussian smearing of 0.2 eV. Each energy had a search for lower electronic states. rev-vdW-DF2's also tested for a magnet, and the other methods have spin only where it found one. Wavenumbers are with the slab held still, so by the reduced mass the stretch of a bond to one of its atoms is too low, by up to about half where that atom is much the lighter. Reactants and products are each at their lowest found, and apart, from runs that aren't among those timed here. For a metal complex that any cycle doses, a whole silane, H2, O2, O3 and N2O, that is only among the forms in which it lands from the gas. Atoms count as bonded within 1.22 times the sum of their covalent radii plus 0.1 Å, and hollows of different stacking aren't told apart.", "search": "The learned potential PET-MAD began 18 scans and 40 guesses with the bonds half made, and refined the lowest, which it also tried at 24 other places. Another learned potential climbed from 32 copies of the lowest tops. DFT tried 2 of the lowest paths, and a lower one may exist. Moves between sites and conformers are taken to be faster than the step. One calculator jumped between all these structures, which is the likely cause of any warning on its trajectory's energy.", "known_errors": ["Against 15 barriers of small molecules on Ru, Rh, Ir and NiAl, derived from measurements (three are those of functionals that match molecular beams, one of them RPBE), the mean absolute error was 0.41 eV (46% of the mean size) in rev-vdW-DF2, 0.50 (55%) in r²SCAN+rVV10, 0.35 (39%) in optB88-vdW and 0.16 (18%) in RPBE. On average rev-vdW-DF2 put the 7 from the gas 0.56 eV (77%) too low, the 5 splittings on the surface 0.29 eV (31%) too low and the 3 recombinations 0.28 eV (22%) too high. In rev-vdW-DF2, 29 differences between them of over 0.2 eV (0.87 on average) were 58% off, and 86% had the right sign. So rev-vdW-DF2 missed our pass mark (0.2 eV and 25%, with differences under 50% off and 85% right in sign). RPBE met it. Trends between faces are barely tested. No measured case had a halogen, a precursor or a large ligand, or was on Mo or a silicide.", "In all 26 whole reactions that were checked against tabulated enthalpies (of metal halides, carbonyls and RuO₄), all four methods put the way from the gaseous precursor to the film too far uphill, by a mean 1.6 to 1.9 eV a molecule (47% to 57% of the mean size). Their spread doesn't show this error, and how it's shared among the steps is unknown.", "A random 162 steps were searched again on PET-MAD alone, about three times as hard and from another seed. In rev-vdW-DF2 its top was over 0.1 eV lower (about 14% of a typical barrier) in 24, and that much higher in 11. Only 10 of the lower ones were converged saddles that lead to the products, and those were at most 0.5 eV lower.", "As a test of the program alone, VASP made r²SCAN+rVV10 single points on the same structures for 1099 steps of smaller fragments without spin. Its barriers differed from our DFT code's by a mean 0.004 eV (0.6% of their mean size), and by at most 0.03."], "outcome": "On the lowest proposed path DFT couldn't converge this step's saddle, so the barrier is only an estimate, which may be too high or too low. The top is no stationary point: DFT relaxed it with its reacting coordinates held where PET-MAD's path was highest, and with springs on any other bond within the adsorbate that was about to part. ", "reaction_energy_eV": {"rev-vdW-DF2": 0.38, "r²SCAN+rVV10": 0.44, "optB88-vdW": 0.49, "RPBE": 0.43, "range": "0.11 eV, 25% of their mean size (0.11 eV without RPBE)", "signs": "agree"}, "in_rev-vdW-DF2": {"apart": {"Al(CH3)2ClF*": "Cl to 1 Rh; F to 1 Al", "Al(CH3)2Cl*": "Al to 2 Al and 2 Rh; C to 1 Rh; Cl to 1 Al", "F*": "F to 1 Al"}, "at_the_top": {"bonds_to_the_slab_Å": {"Al1–Rh(s)": [2.57, 2.69], "Al1–Al(s)": [2.9, 3.12], "C6–Rh(s)": [2.26], "F11–Al(s)": [1.77], "F11–Rh(s)": [2.38]}, "own_bonds_Å": {"Al1–C2": 1.96, "Al1–C6": 2.41, "Al1–Cl10": 2.23}, "bader_charge_e": -0.68, "bader_charges_e": {"Al1": 2.06, "C2": -0.69, "C6": -0.38, "Cl10": -0.8, "F11": -0.85}, "work_function_eV": {"clean": 5.05, "with_it": 5.13}, "d_band_centre_of_the_bonded_atoms_when_clean_eV": -1.61, "largest_move_of_a_slab_atom_Å": 0.27, "wavenumbers_cm-1": "36i 53 71 80 90 131 148 152 169 187 205 219 243 363 383 449 619 662 684 702 773 1180 1260 1381 1397 1399 1441 2817 2836 2930 3005 3023 3037", "structure_Å": "Al1 0.00 0.00 2.12; C2 -1.16 0.38 3.66; H3 -2.21 0.12 3.45; H4 -0.82 -0.19 4.53; H5 -1.14 1.45 3.92; C6 -0.56 -2.35 2.08; H7 -1.54 -2.37 2.57; H8 0.18 -1.96 2.81; H9 -0.22 -3.41 2.07; Cl10 2.11 -0.08 2.82; F11 -2.10 2.07 1.49; Al(s) -1.67 1.15 0.04; Al(s) 1.84 -1.31 -0.03; Rh(s) 0.90 1.14 -0.15; Rh(s) -0.81 -1.33 0.08; Rh(s) -2.64 3.65 -0.21"}}, "run_times": ["a search for a fragment's poses with the learned potential PET-MAD (75 atoms): 691 s on 16 vCPUs (Intel Xeon).", "a search for a step's saddles with the learned potential PET-MAD (75 atoms): 1,353 s on 16 vCPUs (AMD EPYC).", "rev-vdW-DF2 search for a saddle and its ends in our DFT code, with the learned potential PET-MAD choosing the steps, 2 runs (75 atoms): 415 to 1,965 s each on 16 vCPUs (AMD EPYC, Intel Xeon).", "rev-vdW-DF2 relaxation of a slab in our DFT code (64 atoms): 21 s on 16 vCPUs (AMD EPYC).", "rev-vdW-DF2 single point on a slab in our DFT code, with a search for lower electronic states, 3 runs (64 to 75 atoms): 12 to 209 s each on 16 vCPUs (AMD EPYC).", "r²SCAN+rVV10 single point on a slab in our DFT code, with a search for lower electronic states, 2 runs (64 to 75 atoms): 72 to 142 s each on 16 vCPUs (AMD EPYC).", "optB88-vdW single point on a slab in our DFT code, with a search for lower electronic states, 2 runs (64 to 75 atoms): 21 to 41 s each on 16 vCPUs (AMD EPYC).", "RPBE single point on a slab in our DFT code, with a search for lower electronic states, 2 runs (64 to 75 atoms): 18 to 42 s each on 16 vCPUs (AMD EPYC).", "searches for saddles and their ends with a learned potential, and not DFT (75 atoms): 13 s on one shared H100.", "rev-vdW-DF2 force constants of an adsorbate by finite differences in our DFT code, 2 runs (75 atoms): 295 to 417 s each on 16 vCPUs (AMD EPYC)."]}